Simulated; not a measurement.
{"formula": "KRuO4", "space_group": "I4_1/a", "property": "lattice thermal conductivity", "of": {"temperature_K": 300}, "method": {"name": "the phonons' Boltzmann equation with three-phonon, four-phonon and isotope scattering but none by spins, and wave-like tunnelling between branches, on forces from r²SCAN", "program": "The DFT code, phono3py 4.13 and FourPhonon 1.3, with our own scripts for the force constants", "known_error": "Our test against measurement left out runs that failed such a check."}, "notes": ["The forces are those of the antiferromagnetic state that was calculated, at 0 K. Heat that the spins carry is left out, and so is their scattering of phonons. That scattering would lower the lattice's part, above all where the spins are disordered. In our test at 300 K, MnF₂, MnO and MnTe, and NiO and Fe₂O₃ with a U, came out at 0.7 to 1.4 times their measured conductivities, but Cr₂O₃ at 3.4 times.", "Wavevectors q are in the reciprocal axes of the conventional cell.", "The remaining notes are on the crystal's structure and ground state.", "r²SCAN can choose the wrong magnetic order, or give one to a crystal that really has none."], "caution": "Some of these results are doubtful; see the notes after them.", "structure": {"origin_choice": 2, "cell": {"a": 5.652, "c": 12.607}, "sites": [["K", "4a", 0, 0.25, 0.125], ["Ru", "4b", 0, 0.25, 0.625], ["O", "16f", 0.1227, 0.0248, 0.6991]], "relaxed_in": "r²SCAN", "starting_structure": "a measured one from the Crystallography Open Database"}, "values": {"conductivity_W_per_m_K": null}, "ground_state": {"method": "r²SCAN", "program": "dft", "energy_above_hull_meV_per_atom": 0, "magnetic_order": "antiferromagnetic"}, "notes_on_the_results": {"notes": ["Those differ slightly, which adds to the error of any difference between the runs, and can by itself fail a check.", "The conductivity isn't settled, since the fitted force constants miss the harmonic forces by 6.4%, where the limit is 5%. That is a failure of the fit, which in a magnet or a metal can come of the electrons changing their state as the atoms move.", "The calculation gives its phonons a mean width of 12.4% of their frequencies, which is too wide for the method, whose limit is 8%. That width may be the method's error, since the crystal has stiff bonds, with phonons up to 911 cm⁻¹, and where such bonds swing, as in a molecular ion, this method can overstate four-phonon scattering. Without four-phonon scattering, whose calculated rates are unsure once they are so high, the mean width would be 6.1%. The solution itself came to 0.76 W/(m K), as a mean over directions. That and the figures below may be far off, and count as no values. In our tests, crystals that were too anharmonic mostly came out at 0.4 to 0.9 times their measured conductivities, but CuI at 4 times. The force constants were fitted to the forces in 118 randomly displaced supercells, without the long-range forces of Born charges, for which the crystal's gap in r²SCAN is too narrow.", "By direction, the solution came to 0.82 W/(m K) in the plane of a and b, and 0.65 along c.", "The heat capacity is 1.95 MJ/(m³ K). In displacements as large as classical thermal motion's, the cubic forces are 19% of the harmonic ones. The strongest bonds set that figure, which says little of a loosely held atom. Over all the modes, most of which carry little heat, the phonons' widths are on average 12.4% of their frequencies, and would be 6.1% without four-phonon scattering. Four-phonon collisions make 25% of the scattering of those that carry the heat.", "Half of the heat is carried by phonons below 33 cm⁻¹, and nine tenths below 109, in a spectrum that reaches 911 and whose widest gap runs from 327 to 838. Half is carried by free paths of over 7.5 nm, in modes that hold 0.80% of the heat capacity. Half is carried by phonons that are faster than 2.0 km/s, and half by those that live longer than 3.4 ps. These medians follow whichever modes still carry the heat, so more scattering can raise them.", "By frequency, in steps of 20 cm⁻¹ from zero, the shares of the heat are 20, 41, 23, 5, 1, 2, 2 and 1%, with 5% above 160. By branch, counted from the lowest at each wavevector, the first 6 carry 27, 28, 28, 2, 2 and 1%, and the other 30 together 12%.", "These are the 8 modes with the largest shares of the heat on this mesh of 810 wavevectors, each with its number of equivalent wavevectors, its frequency, speed and lifetime, and their joint share: branch 3 at q = (1/9, 0, 0), ×4, 22 cm⁻¹, 3.5 km/s, 11 ps, 5.7%; branch 2 at q = (1/9, 0, 0), ×4, 14 cm⁻¹, 3.0 km/s, 13 ps, 5.1%; branch 3 at q = (1/9, 0, 1/5), ×8, 29 cm⁻¹, 3.4 km/s, 6.3 ps, 4.7%; branch 2 at q = (1/9, 0, 1/5), ×8, 17 cm⁻¹, 2.5 km/s, 7.2 ps, 3.1%; branch 3 at q = (1/9, 1/9, 1/5), ×8, 37 cm⁻¹, 3.2 km/s, 4.5 ps, 2.8%; branch 1 at q = (1/9, 0, 0), ×4, 13 cm⁻¹, 2.0 km/s, 12 ps, 2.1%; branch 3 at q = (1/9, 1/9, 0), ×4, 33 cm⁻¹, 3.4 km/s, 5.4 ps, 2.1%; branch 1 at q = (1/9, 0, 1/5), ×8, 13 cm⁻¹, 1.8 km/s, 8.7 ps, 1.9%. The modes nearest Γ also stand for the longer waves that the mesh misses, so their shares, and those of the lowest frequencies, depend on the mesh. The four-phonon rates are sampled at random, so the lifetime and share of a mode that is scattered mostly that way can be far off.", "It would be 39% higher without four-phonon scattering, the same with one isotope of each element, and the same by relaxation times. Tunnelling between modes gives 36% of it, or 0.28 W/(m K), which is left out of the shares of the heat above. Our own correction for the longest sound waves, which phono3py's mesh samples poorly, gives 9% of the conductivity. In grains of 100 nm, whose walls scatter every phonon, it is 0.71 W/(m K), or 93% as much. That includes 0.28 W/(m K) of tunnelling, which was calculated again with the walls' scattering added to the modes' widths. Of the heat in those grains, tunnelling aside, half is carried below 37 cm⁻¹ and nine tenths below 118, and the lowest three branches carry 81%. With tunnelling, the conductivity within such a grain is 0.75 W/(m K) along a, 0.75 along b and 0.61 along c. Tunnelling isn't calculated again for the mean values without four-phonon scattering and with one isotope of each element, but is held at 0.28 W/(m K).", "By the fitted force constants, the lowest optical mode at Γ is 64 cm⁻¹, moving the atoms mostly along c, with 64% of its kinetic energy on Ru, 25% on O and 11% on K; and the lowest mode of the waves that double the cell, at the zone-boundary point q = (0, 0, 1), is 45 cm⁻¹, moving the atoms mostly perpendicular to c, with 49% of its kinetic energy on Ru, 37% on O and 14% on K. A mode can be low because its atoms are heavy, so these shares needn't show which atom is held most loosely.", "At 300 K its phonons are strongly damped. Heat then also shifts their frequencies, which is left out, and can change the value by a third or more. The widths and the four-phonon share may be too high, and the conductivity too low, since the crystal has stiff bonds, with phonons up to 911 cm⁻¹, and where such bonds swing, as in a molecular ion, this method can overstate four-phonon scattering.", "A separate calculation of its harmonic spectrum, by frozen waves, found no imaginary mode at its own wavevectors.", "The remaining notes are on the crystal's structure and ground state.", "Without a U, the gap in r²SCAN of a compound with moments on an open d shell can be several times too narrow.", "The ground state leaves out spin–orbit coupling, which is strong on Ru, and can change or remove the moments, and with them the order and any gap."]}, "run_times": {"this_property": ["Drawing of randomly displaced supercells: 1 s on 4 vCPUs (AMD EPYC).", "r²SCAN single point, 105 runs (spin-polarised): from 31 s (36 atoms, 40 k-points) to 5.9 min (60 atoms, 60 k-points) on 16 vCPUs (AMD EPYC), summing to 2.8 h.", "r²SCAN single point, 16 runs (spin-polarised): from 95 s (36 atoms, 36 k-points) to 8.4 min (60 atoms, 30 k-points) on 16 vCPUs (AMD EPYC), summing to 75 min.", "r²SCAN single point (60 atoms, 20 k-points, spin-polarised): 12 min on 32 vCPUs (AMD EPYC).", "r²SCAN single point, with its SCF unconverged (60 atoms, 20 k-points, spin-polarised): 11 min on 16 vCPUs (AMD EPYC).", "phono3py and FourPhonon, phonon Boltzmann transport with three-phonon scattering and randomly sampled four-phonon processes, after a fit of force constants to given forces (12 atoms, 810 three-phonon q-points): 4.5 min on 16 vCPUs (AMD EPYC).", "Together these used 76 vCPU-hours."]}}